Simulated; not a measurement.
{"formula": "Ni3Cu2Zn4", "space_group": "C2/m", "property": "Bader charges", "method": {"name": "r²SCAN, with Bader's analysis of the density", "program": "our DFT code", "known_error": "In our tests on over 100 crystals, our DFT code's and VASP's mean charges of an element differed by 0.01 e in the median, and by about 0.3 e at most, in perchlorates, where our DFT code's match a calculation with all the electrons."}, "notes": ["Sites are numbered by element in the order of the structure's list, and are given only where an element's atoms differ by 0.05 e or more.", "A Bader charge is not an oxidation state: in a salt it's usually smaller, and in an alloy it also counts how the atoms share the space.", "Our own script averages the atoms' charges, and gives any maximum of the density on a bond between two like atoms of a non-metal or metalloid to those atoms.", "Electrons between the atoms, as in an electride, count as an atom's unless the density has a maximum there."], "structure": {"cell": {"a": 7.747, "b": 3.718, "c": 7.573, "beta": 103.45}, "sites": [["Ni", "2a", 0, 0, 0], ["Ni", "4i", 0.3336, 0, 0.4417], ["Cu", "4i", 0.3295, 0, 0.7757], ["Zn", "4i", 0.0094, 0, 0.3391], ["Zn", "4i", 0.3363, 0, 0.1124]], "relaxed_in": "r²SCAN", "starting_structure": "a calculated one from the Alexandria database"}, "values": {"mean_charges_e": {"Ni": -0.22, "Cu": -0.09, "Zn": 0.21}, "charges_of_unlike_sites_e": {"Ni1": -0.27, "Ni2": -0.2}, "mean_basin_volumes_Å3": {"Ni": 12.1, "Cu": 11.8, "Zn": 11.5}}, "ground_state": {"method": "r²SCAN", "program": "our DFT code", "energy_above_hull_meV_per_atom": 54, "magnetic_order": "none"}, "run_times": {"this_property": ["Our DFT code, r²SCAN single point with Bader charges (9 atoms, 960 k-points): 24 s on 16 vCPUs (AMD EPYC)."]}}